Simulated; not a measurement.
{"formula": "YHfSn", "space_group": "P4/nmm", "property": "a calculation that gave no result", "of": {"calculation": "the spins' linear response", "settings": {"transition": "Curie", "functional": "r2SCAN"}}, "method": {"name": "the spins' linear response, for the crystal as relaxed in r²SCAN", "program": "dft"}, "caution": "The crystal's structure or ground state is in some doubt; see the notes after the results.", "structure": {"origin_choice": 2, "cell": {"a": 4.356, "c": 8.166}, "sites": [["Y", "2c", 0.25, 0.25, 0.3383], ["Hf", "2a", 0.75, 0.25, 0], ["Sn", "2c", 0.25, 0.25, 0.7353]], "relaxed_in": "r²SCAN", "starting_structure": "a calculated one from the Open Quantum Materials Database"}, "ground_state": {"method": "r²SCAN", "program": "dft", "energy_above_hull_meV_per_atom": 17, "magnetic_order": "ferromagnetic", "kind_of_order_is_decided_in_this_method": false}, "notes_on_the_results": {"notes": ["The calculation in r²SCAN gave no ordering temperature. In this calculation the moments die, so there is nothing to couple.", "The remaining notes are on the crystal's structure and ground state.", "The magnetic order is undecided, since the lowest states are too close to rank with confidence. DFT often gives a metal weak moments that the real one lacks, so this one's may not be real."]}, "run_times": {"this_calculation": ["r²SCAN single point (6 atoms, 100 k-points, spin-polarised, light settings): 20 s on 4 vCPUs (AMD EPYC)."]}}